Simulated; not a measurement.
{"formula": "Ba2LaCo2TaO8", "space_group": "P4/mmm", "property": "a calculation that gave no result", "of": {"calculation": "a slab", "settings": {"faces": 3, "most_electrons": 3000, "hybrid_electrons": 1200, "states": true, "thickness": 12, "hybrid": true}, "face": "(1 0 3)"}, "method": {"name": "a slab, for the crystal as relaxed in r²SCAN", "program": "dft"}, "notes": ["The remaining notes are on the crystal's structure and ground state.", "r²SCAN can choose the wrong magnetic order, or give one to a crystal that really has none.", "r²SCAN puts the magnetic metals Cr, Fe and Co too low in energy beside many of their compounds, so this crystal's energy above the hull may be too high."], "caution": "The crystal's structure or ground state is in some doubt; see the notes after the results.", "structure": {"cell": {"a": 4.017, "c": 11.796}, "sites": [["Ba", "2g", 0, 0, 0.3057], ["La", "1a", 0, 0, 0], ["Co", "2h", 0.5, 0.5, 0.1531], ["Ta", "1d", 0.5, 0.5, 0.5], ["O", "2e", 0, 0.5, 0.5], ["O", "2h", 0.5, 0.5, 0.3343], ["O", "4i", 0, 0.5, 0.1322]], "relaxed_in": "r²SCAN", "starting_structure": "a calculated one from the Open Quantum Materials Database"}, "ground_state": {"method": "r²SCAN", "program": "dft", "energy_above_hull_meV_per_atom": 28, "magnetic_order": "antiferromagnetic"}, "notes_on_the_results": {"notes": ["The slab of (1 0 3) gave no values. The electrons did not reach self-consistency.", "The remaining notes are on the crystal's structure and ground state.", "Without a U, the gap in r²SCAN of a compound with moments on an open d shell can be several times too narrow.", "Spin–orbit coupling's changes are from two runs, with it and without it. The run with it is a repeat by direct minimisation, since a first one ended in another state. The run without it has the ground state's energy to within 3 meV per atom, and no repeat with it ended clearly lower, though a few starts can't rule out a lower state."]}, "run_times": {"this_calculation": ["The learned potential PET-OMat, first guess at the structure, which DFT may not use (28 atoms): 15 s on 4 vCPUs (AMD EPYC).", "The learned potential PET-OMat, screening and relaxations of candidate slabs, 5 runs: from 62 s (at most 96 atoms, 1 face) to 8.5 min (at most 200 atoms, 7 faces) on 16 vCPUs (AMD EPYC), summing to 15 min.", "r²SCAN relaxation in a fixed cell, with its SCF unconverged, 2 runs (112 atoms, 9 k-points, spin-polarised, cell with vacuum): 47 to 75 min each on 16 vCPUs (AMD EPYC).", "r²SCAN relaxation in a fixed cell, with its SCF unconverged (112 atoms, 9 k-points, spin-polarised, cell with vacuum): 2.1 h on 32 vCPUs (Intel Xeon).", "r²SCAN single point, 8 runs (spin-polarised): from 47 s (28 atoms, 75 k-points) to 27 min (56 atoms, 25 k-points, cell with vacuum) on 16 vCPUs, summing to 45 min.", "r²SCAN single point, 4 runs (spin-polarised, cell with vacuum): from 45 min (84 atoms, 16 k-points) to 3.7 h (140 atoms, 12 k-points) on 32 vCPUs, summing to 7.8 h.", "r²SCAN single point (28 atoms, 9 k-points, spin-polarised, cell with vacuum): 36 s on 4 vCPUs (AMD EPYC).", "r²SCAN single point, with its SCF unconverged, 3 runs (spin-polarised, cell with vacuum): from 24 min (56 atoms, 100 k-points) to 2.8 h (140 atoms, 12 k-points) on 16 vCPUs, summing to 4.0 h.", "r²SCAN single point, with its SCF unconverged (140 atoms, 35 k-points, spin-polarised, cell with vacuum): 75 min on 32 vCPUs (AMD EPYC).", "r²SCAN single point, out of memory (140 atoms, 35 k-points, spin-polarised, cell with vacuum): 5 s on 32 vCPUs (Intel Xeon).", "r²SCAN relaxation in a fixed cell, 3 runs (spin-polarised, cell with vacuum): from 2.3 min (28 atoms, 16 k-points, 8 steps) to 80 min (84 atoms, 9 k-points, 11 steps) on 16 vCPUs (AMD EPYC), summing to 88 min.", "r²SCAN single point with band energies, 2 runs (spin-polarised): 19 s (28 atoms, 75 k-points, bands at 1 k-point) and 2.7 min (56 atoms, 25 k-points, bands at 28 k-points, cell with vacuum) on 16 vCPUs (AMD EPYC).", "r²SCAN single point with band energies (28 atoms, 18 k-points, bands at 1 k-point, spin-polarised): 38 s on 4 vCPUs (AMD EPYC).", "HSE06 single point with band energies (28 atoms, 18 k-points, bands at 3 k-points, spin-polarised): 5.1 min on 16 vCPUs (AMD EPYC).", "HSE06 single point (28 atoms, 9 k-points, spin-polarised, cell with vacuum): 2.4 h on 16 vCPUs (AMD EPYC).", "Together these used 533 vCPU-hours."]}}